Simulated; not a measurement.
{"molecule": "Pt(CO)2", "what": "The cross section and rate for the ionisation of dicarbonylplatinum by electrons, with its polarisability, in the gas", "formula": "C2O2Pt", "ligands": {"CO": "carbonyl"}, "about": "Each species is calculated as one molecule in vacuum, in its lowest form found. Molecules are chosen to fill series, and some have never been made.", "series": ["The ions of M(CO)2, in the gas", "The ions of PtClₙ(CO)2, in the gas", "The ions of PtBrₙ(CO)2, in the gas", "The ions of Pt(CO)ₙ, in the gas"], "method": {"structure": "The lowest form found of the neutral, a singlet, from starts that the learned potential OrbMol-v2 proposed. It was relaxed in ωB97X-D3(BJ), in PySCF.", "cross_section": "The binary-encounter-Bethe (BEB) model of Kim and Rudd (Phys. Rev. A 50, 3954), a formula with no fitted constant, on the binding and kinetic energies of Hartree–Fock orbitals from PySCF 2.15.1. Those are in def2-TZVP. The level with the largest share (100%) of the orbital that ωB97X-D3(BJ)'s ion lacks is moved to ωB97M-V's vertical ionisation energy, as is any that lies above that, and the others keep Hartree–Fock's energies, which are often too deep. The rates depend strongly on those levels, so they're rougher than the peak. It's the total over all the ions that a collision gives, but leaves out excitation followed by autoionisation. Orbitals of like energies are listed together. Atoms beyond Ne have that basis uncontracted, and SBKJC core potentials, after Huo and Kim (Chem. Phys. Lett. 319, 576). Ionisation from those cores is left out.", "on_G₀W₀'s_levels": "The same sum, on ωB97X-D3(BJ)'s orbitals in that basis, with their binding energies from PySCF's G₀W₀ (density-fitted, by analytic continuation), and with no level moved. Each estimates a band of the photoelectron spectrum, without spin–orbit coupling, though beyond about 20 eV a real band often breaks up into satellites. Levels that DFT puts deeper than 40 eV only keep DFT's energies, and are marked so. A level's make-up is Löwdin's, in the free atoms' orbitals.", "dipole_and_polarisability": "ωB97M-V without its VV10 term, in PySCF, with all electrons in x2c-TZVPPall and diffuse functions. The polarisability is the electronic part alone, from the dipole in small static fields."}, "checks_against_measurements": ["On 1 measured peak cross section of a transition metal's compound, BEB on Hartree–Fock's levels is off by 0.30 Å² (2.0%), but that is too few to judge. BEB on G₀W₀'s levels is off by 9.7%.", "The rates, and the cross sections away from the peak, aren't checked.", "On 23 measured first photoelectron bands of transition metals' compounds (mostly closed shells), G₀W₀ is off by a mean of 0.25 eV (2.6%) and at most 0.7 eV, which passes the limit of 5% that was set beforehand. Their deeper levels aren't checked.", "On 16 measured polarisabilities (of hydrides, halides, three metallocenes and OsO4), ωB97M-V is off by a mean of 0.31 Å³ (3.6%), which passes the limit of 6% that was set beforehand, as do its trends. It had no case like this one, so this counts as unchecked."], "vertical_ionisation_energy_eV": {"ωB97M-V": 8.68, "PBE0-D3(BJ)": 8.91, "r²SCAN-D4": 9.14, "B2GP-PLYP-D3(BJ)": 9.07, "CCSD(T)": 9.01}, "Hartree–Fock_orbitals_[binding_eV,kinetic_eV,electrons]": [[9.1, 40.5, 2, "moved to the ionisation energy"], [10.6, 62.2, 4], [11.4, 58.8, 4], [17.0, 50.4, 2], [18.1, 53.0, 8], [20.2, 55.7, 2], [22.4, 71.7, 2], [23.1, 61.9, 2], [41.9, 78.2, 4], [69.9, 63.5, 6], [119.8, 48.8, 2], [310.4, 436.2, 4], [562.8, 794.4, 4]], "BEB_cross_section_Å²": {"10 eV": 0.212, "12 eV": 0.818, "15 eV": 2.08, "20 eV": 4.0, "30 eV": 7.35, "50 eV": 10.3, "70 eV": 11.2, "100 eV": 11.3, "200 eV": 9.44, "500 eV": 5.83, "1000 eV": 3.61}, "its_peak": {"eV": 85, "Å²": 11.3}, "BEB_rate_coefficient_for_Maxwellian_electrons_m³_per_s": {"kT = 2 eV": {"value": 4.1e-16, "with_the_methods'_highest_and_lowest_ionisation_energies": [3.4e-16, 4.1e-16]}, "kT = 3 eV": {"value": 2.8e-15, "with_the_methods'_highest_and_lowest_ionisation_energies": [2.5e-15, 2.8e-15]}, "kT = 5 eV": {"value": 1.6e-14, "with_the_methods'_highest_and_lowest_ionisation_energies": [1.5e-14, 1.6e-14]}, "kT = 10 eV": {"value": 7.7e-14, "with_the_methods'_highest_and_lowest_ionisation_energies": [7.4e-14, 7.7e-14]}}, "on_G₀W₀'s_levels": {"G₀W₀_levels_[binding_eV,kinetic_eV,electrons,make-up]": [[8.8, 40.9, 2, "52% Pt 5d, 41% Pt 6s"], [8.9, 61.4, 4, "100% Pt 5d"], [10.2, 59.3, 4, "82% Pt 5d"], [15.1, 51.8, 2, "44% C 2s, 32% C 2p"], [16.7, 53.8, 8, "66% O 2p, 30% C 2p"], [17.8, 61.9, 2, "50% O 2p"], [19.6, 72.0, 2, "57% O 2p, 21% O 2s"], [20.1, 57.3, 2, "30% C 2s, 23% O 2p"], [35.8, 79.5, 4, "57% O 2s"], [62.5, 64.2, 6, "99% Pt 5p", "DFT's"], [108.3, 50.1, 2, "97% Pt 5s", "DFT's"], [283.8, 435.4, 4, "100% C 1s", "DFT's"], [526.1, 793.7, 4, "100% O 1s", "DFT's"]], "BEB_cross_section_Å²": {"10 eV": 0.411, "12 eV": 1.47, "15 eV": 2.96, "20 eV": 5.42, "30 eV": 9.24, "50 eV": 12.4, "70 eV": 13.3, "100 eV": 13.2, "200 eV": 10.9, "500 eV": 6.64, "1000 eV": 4.09}, "its_peak": {"eV": 80, "Å²": 13.3}, "BEB_rate_coefficient_for_Maxwellian_electrons_m³_per_s": {"kT = 2 eV": 6.6e-16, "kT = 3 eV": 4.2e-15, "kT = 5 eV": 2.2e-14, "kT = 10 eV": 9.9e-14}, "agreement": "Its first level, at 8.83 eV, is 1% below ωB97M-V's vertical ionisation energy without its spin–orbit shift. Its peak is 18% above that on Hartree–Fock's levels, and its rate at kT = 3 eV is 50% above theirs."}, "in_ωB97M-V": {"dipole_moment_D": 0.12, "mean_polarisability_Å³": 10.4}, "atoms_in_ωB97X-D3(BJ)_Å": "Pt 0.000 0.000 0.000; C -1.641 0.328 0.932; O -2.623 0.490 1.469; C 1.564 -0.490 -0.992; O 2.470 -0.809 -1.588", "run_times": ["ωB97X-D3(BJ) relaxations of a neutral species, with its vibrations, and its single points in four functionals and with spin–orbit coupling, and its ions at that structure, its Hartree–Fock orbitals and its dipole in small fields, in PySCF (5 atoms): 701 s on 4 vCPUs (AMD EPYC).", "ωB97X-D3(BJ) single points of a neutral and its cation, with the neutral's Hartree–Fock orbitals and G0W0 levels, in PySCF (5 atoms): 29 s on 4 vCPUs (AMD EPYC)."]}